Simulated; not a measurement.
{"formula": "Sr2CaS3", "space_group": "P-3m1", "property": "lattice thermal conductivity", "of": {"temperature_K": 300}, "method": {"name": "the phonons' Boltzmann equation with three-phonon, four-phonon and isotope scattering, and wave-like tunnelling between branches, on forces from r²SCAN+rVV10", "program": "The DFT code, phono3py 4.13 and FourPhonon 1.3, with our own scripts for the force constants", "known_error": "In our test of r²SCAN near 300 K on 44 crystals that are bonded in three dimensions, it lay typically 13% above single crystals' measured values and 50% above polycrystals', and one in ten was off by a factor of 2."}, "notes": ["Sr and Ca are ordered here on sites with like surroundings, over which a real sample may mix them at random. The conductivity is the ordered model's. Scattering by disorder is left out, so the disordered alloy's may be several times lower, above all where it mixes unlike masses.", "The conductivity is a mean over directions, for the perfect lattice as it is at 0 K, whether or not that survives to this temperature.", "The force constants were fitted to the forces in 124 randomly displaced supercells, with Born charges found by perturbation theory with r²SCAN.", "The strongest bonds set the cubic forces' share, which says little of a loosely held atom.", "The carriers' medians are weighted by the heat that each mode carries, and that of the free path needn't be the product of the other two. These medians follow whichever modes still carry the heat, so more scattering can raise them.", "Branches are counted from the lowest at each wavevector.", "The phonons' mesh has 2,023 wavevectors, and a listed mode's share of the heat is that of all its equivalent wavevectors together. The modes nearest Γ also stand for the longer waves that the mesh misses, so their shares, and those of the lowest frequencies, depend on the mesh.", "Tunnelling between branches is in the conductivity, and is left out of the shares of the heat and of the medians.", "The grains' walls are taken to scatter every phonon. The values by axis within one grain include tunnelling.", "An element's sites are numbered in the order in which the structure lists them.", "Wavevectors q are in the reciprocal axes of the conventional cell.", "The remaining notes are on the crystal's structure and ground state.", "The gap in r²SCAN+rVV10 is typically 20 to 30% too narrow, by our tests."], "values": {"conductivity_W_per_m_K": 8.3, "conductivity_by_axis_W_per_m_K": {"a": 8.7, "b": 8.7, "c": 7.6}, "isotopically_pure_conductivity_W_per_m_K": 8.5, "conductivity_in_100_nm_grains_W_per_m_K": 5.2, "conductivity_by_axis_within_one_100_nm_grain_W_per_m_K": {"a": 5.8, "b": 5.8, "c": 4.0}, "frequency_below_which_heat_is_carried_in_100_nm_grains_cm-1": {"50%": 93, "90%": 187}, "percent_of_heat_by_the_lowest_three_branches_in_100_nm_grains": 57, "lattice_thermal_diffusivity_mm2_per_s": 5.5, "isochoric_heat_capacity_MJ_per_m3_K": 1.51, "heat_carriers": {"median_free_path_nm": 37, "median_speed_km_per_s": 2.7, "median_lifetime_ps": 13, "percent_of_heat_capacity_that_carries_half_the_heat": 2.2}, "frequency_below_which_heat_is_carried_cm-1": {"50%": 69, "90%": 159}, "percent_of_heat_by_frequency_cm-1": {"0 to 25": 15, "25 to 50": 20, "50 to 75": 18, "75 to 100": 18, "100 to 125": 10, "125 to 150": 7, "150 to 175": 4, "175 to 200": 3, "200 to 225": 1, "over 225": 4}, "percent_of_heat_by_branch": {"1": 31, "2": 20, "3": 19, "4": 4, "5": 6, "6": 3, "7 to 18": 16}, "modes_that_carry_the_most_heat": [{"branch": 2, "at": "q = (1/17, 0, 1/7)", "equivalent_wavevectors": 6, "frequency_cm-1": 21, "speed_km_per_s": 2.9, "lifetime_ps": 330, "percent_of_heat": 4.1}, {"branch": 1, "at": "q = (1/17, 0, 1/7)", "equivalent_wavevectors": 6, "frequency_cm-1": 21, "speed_km_per_s": 2.9, "lifetime_ps": 300, "percent_of_heat": 3.9}, {"branch": 3, "at": "q = (0, 0, 1/7)", "equivalent_wavevectors": 2, "frequency_cm-1": 25, "speed_km_per_s": 5.3, "lifetime_ps": 200, "percent_of_heat": 3.3}, {"branch": 1, "at": "q = (1/17, 1/17, 0)", "equivalent_wavevectors": 6, "frequency_cm-1": 28, "speed_km_per_s": 2.9, "lifetime_ps": 250, "percent_of_heat": 2.8}, {"branch": 3, "at": "q = (1/17, 0, 0)", "equivalent_wavevectors": 6, "frequency_cm-1": 30, "speed_km_per_s": 5.7, "lifetime_ps": 30, "percent_of_heat": 1.8}, {"branch": 1, "at": "q = (2/17, 1/17, 1/7)", "equivalent_wavevectors": 12, "frequency_cm-1": 43, "speed_km_per_s": 2.7, "lifetime_ps": 97, "percent_of_heat": 1.6}, {"branch": 3, "at": "q = (0, 1/17, 1/7)", "equivalent_wavevectors": 6, "frequency_cm-1": 39, "speed_km_per_s": 5.4, "lifetime_ps": 33, "percent_of_heat": 1.5}, {"branch": 1, "at": "q = (0, 1/17, 1/7)", "equivalent_wavevectors": 6, "frequency_cm-1": 22, "speed_km_per_s": 3.4, "lifetime_ps": 74, "percent_of_heat": 1.3}], "heat_capacity_weighted_anharmonic_linewidth_percent_of_frequency": 0.89, "cubic_forces_at_classical_thermal_displacements_percent_of_harmonic": 17, "four_phonon_percent_of_heat_carrying_phonons_scattering": 7, "tunnelling_percent_of_conductivity": 1}, "structure": {"cell": {"a": 4.173, "c": 10.232}, "sites": [["Sr", "2d", "1/3", "2/3", 0.3278], ["Ca", "1a", 0, 0, 0], ["S", "1b", 0, 0, 0.5], ["S", "2d", "1/3", "2/3", 0.845]], "relaxed_in": "r²SCAN+rVV10", "starting_structure": "a calculated one from the Open Quantum Materials Database"}, "ground_state": {"method": "r²SCAN+rVV10", "program": "dft", "energy_above_hull_meV_per_atom": 12, "magnetic_order": "none"}, "notes_on_the_results": {"notes": ["The conductivity would be 9% higher without four-phonon scattering, and 2% lower in the relaxation-time approximation.", "Our own correction for the longest sound waves, which phono3py's mesh samples poorly, gives 8% of the conductivity.", "By the fitted force constants, the lowest optical mode at Γ is 95 cm⁻¹, moving the atoms mostly perpendicular to c, with 90% of its kinetic energy on Sr; and the lowest mode of the waves that double the cell, at A, is 54 cm⁻¹, moving the atoms mostly perpendicular to c, with 78% of its kinetic energy on Sr and 22% on S (14% on S1). A mode can be low because its atoms are heavy, so these shares needn't show which atom is held most loosely.", "A separate calculation of its harmonic spectrum, by frozen waves, found no imaginary mode at its own wavevectors."]}, "run_times": {"this_property": ["Drawing of randomly displaced supercells: 1 s on 4 vCPUs (AMD EPYC).", "r²SCAN+rVV10 single point, 72 runs: from 5 s (30 atoms, 8 k-points) to 19 s (30 atoms, 36 k-points) on 16 vCPUs, summing to 9.7 min.", "r²SCAN+rVV10 single point, 56 runs: from 11 s (18 atoms, 18 k-points) to 19 s (24 atoms, 12 k-points) on 4 vCPUs (AMD EPYC), summing to 13 min.", "r²SCAN DFPT permittivity and Born charges with their ground state (6 atoms, 72 k-points, further k-points of its own for the field's response): 18 s on 4 vCPUs (AMD EPYC).", "phono3py and FourPhonon, phonon Boltzmann transport with three-phonon scattering and randomly sampled four-phonon processes, after a fit of force constants to given forces (6 atoms, 2,023 three-phonon q-points): 2.9 min on 16 vCPUs (Intel Xeon).", "Together these used 4.3 vCPU-hours."]}}